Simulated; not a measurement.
{"formula": "CaPd4As2", "space_group": "Cmmm", "property": "Bader charges", "method": {"name": "r²SCAN, with Bader's analysis of the density", "program": "our DFT code", "known_error": "In our tests on over 100 crystals, our DFT code's and VASP's mean charges of an element differed by 0.01 e in the median, and by about 0.3 e at most, in perchlorates, where our DFT code's match a calculation with all the electrons."}, "notes": ["A Bader charge is not an oxidation state: in a salt it's usually smaller, and in an alloy it also counts how the atoms share the space.", "Our own script averages the atoms' charges, and gives any maximum of the density on a bond between two like atoms of a non-metal or metalloid to those atoms.", "Electrons between the atoms, as in an electride, count as an atom's unless the density has a maximum there."], "caution": "The crystal's structure or ground state is in some doubt; see the notes after the results.", "structure": {"cell": {"a": 4.335, "b": 13.187, "c": 4.355}, "sites": [["Ca", "2a", 0, 0, 0], ["Pd", "4i", 0, 0.3213, 0], ["Pd", "4j", 0, 0.1807, 0.5], ["As", "4j", 0, 0.4044, 0.5]], "relaxed_in": "r²SCAN", "starting_structure": "a calculated one from the Alexandria database"}, "values": {"mean_charges_e": {"Ca": 1.47, "Pd": -0.26, "As": -0.21}, "mean_basin_volumes_Å3": {"Ca": 13.7, "Pd": 18.3, "As": 18.7}}, "ground_state": {"method": "r²SCAN", "program": "our DFT code", "energy_above_hull_meV_per_atom": 49, "magnetic_order": "none"}, "notes_on_the_results": {"notes": ["The remaining notes are on the crystal's structure and ground state.", "The crystal lies 49 meV per atom above another structure of this formula, one from Alexandria in space group P4_2/mnm."]}, "run_times": {"this_property": ["Our DFT code, r²SCAN single point with Bader charges (7 atoms, 756 k-points): 49 s on 4 vCPUs (Intel Xeon)."]}}